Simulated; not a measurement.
{"material": "amorphous Ge₃₂Te₆₈", "family": "selector and phase-change alloys", "design": {"base": "Te", "second": "Ge", "second_percent": 32, "third": null, "third_percent": 0, "fourth": null, "fourth_percent": 0}, "nominal_atomic_percent": {"Ge": 32.0, "Te": 68.0}, "method": "A learned potential (a NEP) cooled 6 melts of about 100 atoms (starting temperature 1200 K) at 0.7 K/ps, under 0.3 GPa, and another, PET-MAD, annealed them. r²SCAN+rVV10 then relaxed each glass's atoms and volume at 0 K. The melts were cooled under a load, which was chosen to bring six trial glasses near their measured densities. So fast a quench leaves more disorder than a real glass has, and the composition may really crystallise or unmix. VASP then calculated the cells in r²SCAN+rVV10 at one k-point, without spin. A cell counts as relaxed if no force is over 0.15 eV/Å. A learned potential proposes how the ions follow a strain or a field, and directions in which it slides are pinned. That can leave one cell's modulus a fifth too high. The moduli are Voigt's averages, an upper bound. Neighbours are counted within 0.4 Å of the sum of their covalent radii but not across four-membered rings, and their means are over the atoms. The mean bond length averages each kind of bond's median. The formation energy is from the elements' crystals and molecules, whose runs had their own cutoff and k-meshes, with no correction. The electrons' responses are plain r²SCAN's. The spectrum is of independent electrons on a finer mesh, with the empty bands raised by HSE06's shift. Tauc's line is fitted where α is 100,000 to 400,000 per cm. The index is at 1550 nm, from that spectrum alone. The index leaves out the defects' absorption, below the Tauc gap or under 0.25 eV in r²SCAN. A nearly gapless cell's index can be a fifth from the others'.", "check_against_measurements": {"summary": "Against measurements on chalcogenide films and glasses, this method's mean error, and its root-mean-square error in a change, were: density 3% low and 4% (32 cases, and 1 with no value); Young's modulus 14% low and 20% (32 cases); index 7% high and 11% (18 cases); dielectric constant κ 4% high and 24% (8 cases, and 2 with no value); Tauc gap 22% low and 29% (27 cases). Over amorphous materials of all sorts, they were 1% high and 2% for 50 bond lengths, and 1% high and 13% for 53 coordination numbers. Between like materials the Tauc gap did no better than predicting no change. There were too few cases to judge dielectric constant κ. No formation energy or thermal conductivity was compared.", "properties": {"density": {"bar": "met", "least_change_taken_as_resolved": "10%"}, "Young's modulus": {"bar": "missed, with an error in a change of 20%, against a bar of 13% and 44% for predicting no change", "least_change_taken_as_resolved": "22%"}, "refractive index": {"bar": "missed, with an error in a change of 11%, against a bar of 3.5% and 22% for predicting no change", "least_change_taken_as_resolved": "13%"}, "mean bond length": {"bar": "missed, with an error in a change of 2.7% among films, against a bar of 2% and 22% for predicting no change", "least_change_taken_as_resolved": "4%"}, "mean coordination number": {"bar": "missed, with an error in a change of 13% (15% among films), against a bar of 10% and 69% for predicting no change", "least_change_taken_as_resolved": "17%"}}, "failed": {"Tauc gap, between like materials": "an error in a change of 29%, against a bar of 9% and 24% for predicting no change"}}, "remarks": ["Tauc's line is fitted to the cells' mean r²SCAN spectrum of independent electrons, raised by that much, where α is 100,000 to 400,000 cm⁻¹."], "density_g_per_cm3": {"mean": 5.458, "standard_error": 0.057, "cells": 6}, "youngs_modulus_gpa": {"mean": 22.002, "standard_error": 0.734, "cells": 6}, "refractive_index": {"mean": 4.735, "standard_error": 0.132, "cells": 4}, "static_dielectric_constant": {"mean": 28.496, "standard_error": 4.823, "cells": 2}, "tauc_gap_ev": {"mean": 0.479, "standard_error": 0.03, "cells": 4}, "mean_coordination": {"mean": 2.737, "standard_error": 0.019, "cells": 6}, "mean_bond_length_angstrom": {"mean": 2.696, "standard_error": 0.011, "cells": 6}, "formation_energy_ev_per_atom": {"mean": 0.062, "standard_error": 0.001, "cells": 6}, "reuss_lower_bound_on_youngs_modulus_gpa": 20.028, "neighbours": {"Ge": {"Ge": {"number": 0.208, "median_distance_angstrom": 2.561}, "Te": {"number": 3.427, "median_distance_angstrom": 2.665}}, "Te": {"Ge": {"number": 1.613, "median_distance_angstrom": 2.665}, "Te": {"number": 0.701, "median_distance_angstrom": 2.858}}}, "spectrum": {"note": "Near and below the gap it includes the defect states that so fast a quench leaves.", "photon_energy_ev": [0.5, 1.0, 1.5, 2.0, 2.5, 3.0, 3.5], "epsilon_2": [0.744, 8.815, 14.455, 15.357, 15.015, 13.577, 13.065]}, "notes_on_the_results": {"remarks": ["Cell 1 gave no response to a field. The electrons didn't reach self-consistency.", "Cell 3 gave no response to a field. The electrons didn't reach self-consistency.", "HSE06's highest filled and lowest empty levels at Γ, which may be a defect's, lie 0.66, 0.78, 0.83, 0.62 eV apart in the cells. It puts the six levels on each side of the gap 0.31 eV further apart, on average, than r²SCAN does.", "The cells' own indices are 4.831, 4.376, 4.710, 5.013, and those cells' mean density is 5.444 g/cm³.", "These cells' mean spectrum absorbs at the index's wavelength (α is about 50,000 cm⁻¹), so that figure is the real part."]}, "run_times": ["melt and quench on a learned NEP in LAMMPS, and an anneal on PET-MAD-S 1.6, 6 runs (100 atoms): 1,688 to 1,781 s each on 4 vCPUs (AMD EPYC).", "r²SCAN+rVV10 relaxation in VASP, 6 runs (100 atoms): 797 to 2,290 s each on 16 vCPUs (AMD EPYC, Intel Xeon).", "r²SCAN response to a field in VASP, with no result, 2 runs: 4,259 to 9,806 s each on 16 vCPUs (AMD EPYC, Intel Xeon).", "r²SCAN+rVV10 elastic constants in VASP, 6 runs (100 atoms): 822 to 1,827 s each on 16 vCPUs (AMD EPYC, Intel Xeon).", "HSE06 levels in VASP, 4 runs (100 atoms): 143 to 244 s each on 16 vCPUs (AMD EPYC, Intel Xeon).", "r²SCAN optical spectrum in VASP, 4 runs (100 atoms): 367 to 721 s each on 16 vCPUs (AMD EPYC, Intel Xeon).", "r²SCAN response to a field in VASP, 2 runs (100 atoms): 1,890 to 2,970 s each on 16 vCPUs (AMD EPYC, Intel Xeon).", "r²SCAN+rVV10 force constants in VASP, 2 runs (100 atoms): 653 to 911 s each on 16 vCPUs (AMD EPYC, Intel Xeon)."]}